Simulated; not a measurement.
{"series": "The hops that limit the travel of guests between the sites in zircon-type HfSiO4, at the charge -1", "what_changes": "the guest", "about": "These values are gathered from the members' own records, and the series may have further members that aren't given here. A pair of members is compared in the methods that have both. The methods disagree on it if two put it in opposite orders, each by more than any stated margin, and it's otherwise too close to tell if one is within that margin. Signs are counted likewise. A percentage is null where the mean size is within the margin. Agreement between methods doesn't show that they're right.", "quantities": [{"quantity": "the migration volume, in Å³", "methods_and_checks": ["Plane-wave PAW DFT, from supercells' stresses, with each method on its own lattice. This kind missed its check against measurements. The main methods missed five measured migration volumes, all small, by 93% of their mean size on average. Only one was in a host with a gap, germanium, where r²SCAN has the right sign but over twice the size. No saddle's anisotropy was checked. A migration volume can depend on the supercell's size, mostly in oxides and Ge. In r²SCAN a larger supercell changed 13 of 77 migration volumes by over 10% and 0.5 Å³, with a median of 19% among those. Ten of them were among the 32 in oxides, and two among the five in Ge."], "members": [{"member": "an interstitial As", "r²SCAN": 0.0, "PBEsol": 0.0}, {"member": "an interstitial Au", "PBEsol": 0.0}, {"member": "an interstitial B"}, {"member": "an interstitial H"}, {"member": "an interstitial P", "HSE06": 0.0}, {"member": "an interstitial Sb"}]}]}